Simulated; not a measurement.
{"material": "amorphous SiO₂/largely crystalline HfO₂ with an oxide layer of 75% Ge and 25% Pr", "family": "dipole layers between amorphous silica and largely crystalline hafnia", "design": {"dopant": "Ge", "codopant": "Pr", "share": 25}, "added_cations_1e14_per_cm2": {"Ge": 5.44, "Pr": 1.81}, "method": "Learned potentials made this structure. NEP89 quenched the two films, and PET-MAD relaxed them, and then, with every mass set to 25 u, melted the middle of the stack at 5000 K, held it at 3200 K for 4.5 ps, cooled it to 1400 K in 9 ps and then to 100 K, and relaxed it. r²SCAN in our DFT code at 500 eV (PAW, Γ point, dipole correction) then relaxed it for up to 12 steps, towards 0.12 eV/Å. Atoms tagged 0 stayed where the potentials put them, and those tagged 2 moved as one body. The undoped stacks' and crystalline oxides' values were calculated beforehand in our DFT code, with the same PAW files. A threshold shift is the vacuum step of a blank, which is the same stack with a layer of HfO₂, less this stack's. The learned potential is poor for open 4f shells, so it melted La in place of Pr, and only the DFT relaxation tells the two apart. There Pr is trivalent, with its 4f electrons held in the core, so their levels are left out of the gap.", "check_against_measurements": "This method missed its check: for six elements, differences between mean shifts were 0.32 V off, where 0.25 was allowed and predicting no change gives 0.44. That supports a large change's direction, and not its size. The other quantities are unchecked. No measured shift was compared for Ge. No measured shift was compared for Pr.", "limits": "There is no silicon channel, gate metal or fixed charge, and the layer was put at the interface by hand. The potentials have no explicit long-range electrostatics. PET-MAD's energies favour large dipoles more than r²SCAN's do, so it probably exaggerates differences between layers. The slab's free faces can set its gap. The melt's height is fixed by an assumed volume for each oxide, which the added thickness mostly repeats.", "note": "This is one small glass. Its step scatters from glass to glass by 0.6 to 1.2 V, depending on the layer, so only the mean of many is a prediction. A state's shares are as our DFT code divides it among the atoms, and another division would give other shares.", "caution": "Some of these results are doubtful; see the notes after them.", "zero_of_the_shifts": "The blank only adds HfO₂ to HfO₂, which should shift nothing, yet its vacuum step lies 0.26 ± 0.05 V from that of the stack with no layer, for an unknown cause. So the zero of these shifts is unsure by about that much, and those from the blank were mostly more negative than the measured ones. This layer's mean shift is negative from the blank and positive from the stack with no layer, so the calculation doesn't show which way it moves a threshold.", "threshold_shift_of_all_cells_V": {"mean": -0.194, "standard_error": 0.071, "cells": 126, "mean_from_the_stack_with_no_layer": 0.079}, "r2SCAN": {"vacuum_step_hafnia_less_silica_eV": -0.752, "slab_gap_eV": 4.083, "highest_filled_state_shares": {"O": 0.95, "Si": 0.0, "Hf": 0.04, "Ge": 0.0, "Pr": 0.0}, "lowest_empty_state_shares": {"O": 0.61, "Si": 0.02, "Hf": 0.21, "Ge": 0.15, "Pr": 0.02}, "threshold_shift_V": -0.021, "largest_force_left_eV_per_angstrom": 0.072, "dopants": {"Ge": {"effective_coordination_number": 3.95, "oxygen_bond_angstrom": 1.749, "share_of_its_oxygens_on_Si": 0.17, "share_of_its_oxygens_on_Hf": 0.78}, "Pr": {"effective_coordination_number": 6.92, "oxygen_bond_angstrom": 2.419, "share_of_its_oxygens_on_Si": 0.0, "share_of_its_oxygens_on_Hf": 0.93}}, "Si_O_Si_bridges": 45, "oxygens_on_one_Si": 6, "O_O_bonds": 0}, "structure_from_the_learned_potentials": {"cell_angstrom": [10.5, 10.5, 29.0], "elements": "O O O O O O Si O O O O Si O Si O O O O O O Si Si O O O Si O O Si Si O O Si O O O Si Si O O O Si O Si O Si O O O O O Si Si Si O O Si Si O Si O Si O Si O O O Si O O O Si O O O Hf O O O Hf Hf Hf O O O Hf Hf O O O O O O O O O O O Hf O O Hf O Hf O Hf O O Hf Hf O O Hf O O Hf Hf Hf O O O O O Hf Hf Hf O O O O O O Hf O O O Hf Hf O O Hf Hf O O Ge O O O O O Ge O O O Pr Ge O Ge O O O Ge O Ge O Pr O", "tags": "10001101011011010100010001101011110100110100101110011000110110110010001012112222121121221212222111111221211221212112211222212111121221121112221211111111111111111111111", "positions_angstrom": [[0.914, 2.841, 11.903], [0.661, 9.747, 8.106], [6.392, 0.08, 5.841], [7.056, 6.276, 7.73], [0.529, 0.504, 13.202], [6.524, 4.474, 9.559], [3.548, 4.322, 8.352], [5.748, 9.521, 11.008], [1.014, 5.761, 5.483], [2.132, 8.634, 10.145], [7.833, 8.155, 10.292], [2.032, 4.522, 5.782], [3.694, 7.09, 11.57], [6.897, 9.4, 9.866], [0.21, 8.219, 5.988], [9.089, 1.413, 11.82], [8.786, 9.761, 6.83], [3.558, 5.398, 9.549], [6.623, 9.384, 8.255], [3.448, 2.837, 9.0], [7.683, 5.137, 8.661], [5.051, 9.733, 12.483], [4.848, 4.446, 7.383], [6.923, 8.059, 5.905], [3.56, 4.6, 5.13], [10.288, 6.093, 9.449], [4.962, 4.609, 11.601], [0.083, 6.417, 7.894], [1.649, 9.978, 9.385], [8.781, 2.547, 7.855], [8.759, 2.409, 9.456], [2.383, 4.954, 11.955], [2.671, 8.37, 11.665], [3.475, 9.714, 12.117], [0.452, 0.403, 5.727], [0.667, 4.85, 10.024], [10.4, 6.648, 6.284], [6.131, 1.59, 6.408], [10.234, 5.042, 12.516], [7.608, 4.557, 12.016], [1.228, 3.154, 5.333], [0.909, 4.43, 11.579], [7.602, 1.926, 6.967], [0.953, 1.858, 6.294], [10.351, 7.353, 10.482], [5.069, 4.354, 5.776], [8.746, 5.698, 9.708], [8.563, 6.957, 12.546], [6.636, 2.414, 11.12], [2.431, 1.623, 6.903], [10.278, 2.245, 7.348], [10.228, 0.257, 11.75], [7.992, 1.663, 10.651], [3.51, 1.493, 8.095], [5.62, 2.829, 5.456], [5.017, 1.381, 7.561], [9.062, 7.907, 11.321], [6.386, 4.032, 11.107], [8.871, 6.285, 5.798], [3.679, 5.515, 11.165], [0.73, 0.303, 10.481], [7.275, 6.494, 6.139], [0.771, 9.123, 18.994], [8.694, 5.369, 12.873], [2.263, 4.556, 7.394], [8.531, 4.134, 7.723], [5.298, 8.516, 13.526], [10.399, 9.663, 6.66], [6.222, 5.468, 5.384], [3.064, 0.186, 8.905], [1.542, 8.264, 12.822], [7.186, 9.444, 6.72], [9.154, 6.092, 16.812], [4.145, 10.254, 23.858], [4.11, 6.756, 20.178], [9.367, 8.057, 19.732], [9.381, 2.607, 21.856], [7.641, 7.814, 23.812], [7.647, 10.256, 23.861], [5.892, 3.855, 23.44], [5.796, 2.62, 19.842], [7.644, 1.196, 22.335], [9.112, 8.636, 17.666], [7.718, 1.743, 20.126], [4.142, 2.561, 23.808], [2.399, 1.975, 16.312], [4.147, 6.441, 22.335], [9.394, 0.077, 22.047], [4.233, 0.841, 16.033], [4.141, 5.004, 23.866], [7.078, 0.51, 15.631], [2.387, 2.601, 21.855], [0.647, 5.001, 23.87], [9.389, 7.855, 21.855], [5.896, 0.078, 22.043], [6.48, 4.313, 19.249], [6.489, 4.847, 16.558], [7.178, 7.802, 15.744], [2.389, 2.684, 19.682], [8.987, 3.766, 17.936], [0.57, 6.917, 20.267], [5.896, 9.106, 23.433], [5.89, 2.604, 21.852], [0.935, 9.228, 14.472], [7.642, 5.006, 23.87], [9.714, 2.591, 19.643], [5.403, 0.597, 13.272], [0.637, 2.559, 23.811], [9.391, 3.856, 23.445], [5.698, 8.218, 19.6], [5.896, 5.325, 22.05], [7.585, 9.042, 19.875], [7.644, 6.444, 22.34], [5.669, 9.43, 17.941], [5.824, 1.593, 18.143], [2.398, 9.103, 23.433], [0.648, 6.438, 22.338], [5.494, 7.249, 14.964], [0.787, 3.824, 19.631], [2.403, 7.85, 21.848], [7.636, 2.562, 23.813], [4.151, 7.812, 23.806], [9.395, 5.328, 22.058], [2.331, 7.778, 19.72], [4.144, 1.192, 22.333], [10.129, 4.252, 16.131], [3.76, 9.201, 19.45], [6.136, 6.811, 18.323], [0.713, 1.375, 20.288], [0.652, 7.809, 23.805], [5.888, 5.662, 13.961], [2.395, 5.323, 22.048], [9.395, 9.107, 23.438], [9.818, 1.024, 18.216], [8.309, 6.403, 19.857], [0.645, 10.25, 23.864], [7.712, 5.393, 18.204], [4.297, 0.322, 18.234], [4.149, 1.257, 20.129], [2.392, 0.075, 22.044], [0.643, 1.191, 22.338], [2.393, 3.854, 23.44], [9.831, 8.301, 14.936], [5.896, 7.853, 21.848], [8.831, 7.708, 16.213], [3.369, 3.028, 17.709], [9.524, 9.322, 11.967], [2.354, 6.678, 18.017], [1.094, 5.561, 15.68], [2.35, 2.29, 14.351], [0.696, 0.006, 17.923], [7.75, 0.236, 10.011], [2.168, 8.319, 15.678], [5.908, 2.888, 14.546], [4.372, 5.178, 18.21], [2.258, 6.693, 16.258], [2.247, 0.856, 18.193], [5.673, 1.158, 14.934], [10.084, 2.989, 14.529], [3.955, 6.346, 15.931], [0.981, 0.161, 16.128], [0.819, 2.291, 13.568], [0.867, 3.02, 16.903], [6.65, 4.404, 14.896], [8.378, 4.903, 14.447], [7.654, 0.182, 17.798], [4.019, 3.819, 20.059]]}, "structure_after_r2SCAN": {"cell_angstrom": [10.5, 10.5, 29.0], "elements": "O O O O O O Si O O O O Si O Si O O O O O O Si Si O O O Si O O Si Si O O Si O O O Si Si O O O Si O Si O Si O O O O O Si Si Si O O Si Si O Si O Si O Si O O O Si O O O Si O O O Hf O O O Hf Hf Hf O O O Hf Hf O O O O O O O O O O O Hf O O Hf O Hf O Hf O O Hf Hf O O Hf O O Hf Hf Hf O O O O O Hf Hf Hf O O O O O O Hf O O O Hf Hf O O Hf Hf O O Ge O O O O O Ge O O O Pr Ge O Ge O O O Ge O Ge O Pr O", "tags": "10001101011011010100010001101011110100110100101110011000110110110010001012112222121121221212222111111221211221212112211222212111121221121112221211111111111111111111111", "positions_angstrom": [[1.163, 2.806, 11.732], [0.661, 9.747, 8.106], [6.392, 0.08, 5.841], [7.056, 6.276, 7.73], [0.759, 0.458, 13.102], [6.554, 4.443, 9.56], [3.548, 4.322, 8.352], [5.747, 9.514, 10.878], [1.014, 5.761, 5.483], [2.279, 8.604, 10.069], [7.884, 8.127, 10.297], [2.032, 4.522, 5.782], [3.916, 7.088, 11.487], [6.97, 9.377, 9.84], [0.21, 8.219, 5.988], [9.201, 1.396, 11.817], [8.786, 9.761, 6.83], [3.65, 5.396, 9.535], [6.623, 9.384, 8.255], [3.448, 2.837, 9.0], [7.683, 5.137, 8.661], [5.21, 9.716, 12.408], [4.848, 4.446, 7.383], [6.923, 8.059, 5.905], [3.56, 4.6, 5.13], [10.326, 6.071, 9.438], [5.078, 4.575, 11.618], [0.083, 6.417, 7.894], [1.683, 9.935, 9.363], [8.781, 2.547, 7.855], [8.794, 2.388, 9.449], [2.503, 4.997, 11.906], [2.846, 8.325, 11.571], [3.595, 9.66, 12.186], [0.452, 0.403, 5.727], [0.775, 4.848, 9.931], [10.4, 6.648, 6.284], [6.131, 1.59, 6.408], [10.396, 4.999, 12.382], [7.781, 4.456, 11.937], [1.228, 3.154, 5.333], [1.074, 4.402, 11.468], [7.602, 1.926, 6.967], [0.953, 1.858, 6.294], [10.411, 7.355, 10.43], [5.069, 4.354, 5.776], [8.784, 5.675, 9.694], [8.686, 6.884, 12.501], [6.707, 2.353, 11.105], [2.431, 1.623, 6.903], [10.278, 2.245, 7.348], [10.309, 0.206, 11.755], [8.082, 1.618, 10.662], [3.51, 1.493, 8.095], [5.62, 2.829, 5.456], [5.017, 1.381, 7.561], [9.139, 7.887, 11.306], [6.488, 3.972, 11.108], [8.871, 6.285, 5.798], [3.829, 5.505, 11.144], [0.772, 0.227, 10.462], [7.275, 6.494, 6.139], [1.412, 9.089, 18.724], [8.869, 5.293, 12.777], [2.263, 4.556, 7.394], [8.531, 4.134, 7.723], [5.59, 8.492, 13.393], [10.399, 9.663, 6.66], [6.222, 5.468, 5.384], [3.064, 0.186, 8.905], [1.681, 8.129, 12.654], [7.186, 9.444, 6.72], [9.677, 6.067, 16.584], [4.82, 10.23, 23.607], [4.776, 6.752, 19.927], [10.001, 8.073, 19.504], [10.056, 2.584, 21.606], [8.316, 7.79, 23.562], [8.322, 10.233, 23.61], [6.567, 3.831, 23.19], [6.44, 2.611, 19.596], [8.319, 1.173, 22.085], [9.634, 8.637, 17.446], [8.364, 1.713, 19.848], [4.817, 2.537, 23.557], [2.959, 2.007, 16.073], [4.822, 6.418, 22.084], [10.069, 0.054, 21.796], [4.745, 0.777, 15.858], [4.816, 4.981, 23.615], [7.623, 0.533, 15.368], [3.062, 2.577, 21.604], [1.322, 4.977, 23.619], [10.064, 7.831, 21.604], [6.571, 0.054, 21.792], [7.085, 4.357, 19.13], [6.952, 4.736, 16.488], [7.683, 7.773, 15.495], [3.012, 2.69, 19.432], [9.548, 3.736, 17.76], [1.207, 6.918, 20.023], [6.572, 9.082, 23.182], [6.565, 2.581, 21.602], [1.415, 9.195, 14.322], [8.317, 4.982, 23.619], [10.349, 2.559, 19.412], [5.685, 0.567, 13.139], [1.312, 2.535, 23.56], [10.066, 3.832, 23.194], [6.356, 8.222, 19.366], [6.571, 5.302, 21.8], [8.231, 9.076, 19.657], [8.319, 6.421, 22.09], [6.332, 9.451, 17.721], [6.418, 1.636, 17.859], [3.073, 9.079, 23.182], [1.323, 6.415, 22.087], [5.957, 7.252, 14.809], [1.405, 3.812, 19.406], [3.078, 7.826, 21.598], [8.312, 2.539, 23.562], [4.826, 7.788, 23.555], [10.07, 5.305, 21.807], [2.971, 7.762, 19.485], [4.819, 1.168, 22.082], [10.643, 4.182, 15.963], [4.388, 9.174, 19.172], [6.787, 6.845, 18.062], [1.379, 1.349, 20.029], [1.327, 7.786, 23.554], [6.306, 5.63, 13.858], [3.07, 5.299, 21.797], [10.07, 9.084, 23.187], [10.427, 0.965, 18.018], [8.924, 6.421, 19.659], [1.32, 10.226, 23.613], [8.297, 5.389, 18.042], [4.926, 0.308, 17.996], [4.812, 1.23, 19.882], [3.067, 0.051, 21.793], [1.318, 1.167, 22.087], [3.068, 3.831, 23.19], [10.313, 8.301, 14.766], [6.572, 7.83, 21.598], [9.314, 7.686, 16.024], [3.876, 3.153, 17.413], [9.576, 9.295, 11.973], [2.945, 6.606, 17.825], [1.649, 5.438, 15.507], [2.769, 2.212, 14.09], [1.341, 0.01, 17.71], [7.862, 0.182, 10.026], [2.679, 8.195, 15.432], [6.222, 2.868, 14.402], [4.997, 5.195, 18.032], [2.792, 6.591, 16.073], [2.882, 0.884, 17.953], [6.154, 1.121, 14.757], [10.512, 2.954, 14.373], [4.499, 6.262, 15.782], [1.589, 0.12, 15.927], [1.202, 2.218, 13.391], [1.344, 2.886, 16.692], [7.011, 4.345, 14.816], [8.709, 4.771, 14.337], [8.261, 0.232, 17.573], [4.658, 3.773, 19.82]]}, "notes_on_the_results": {"known_limit": "Where our DFT code holds a lanthanide's 4f shell in the core, it uses pslibrary's PAW files with an added f projector. That projector was set by agreement with VASP, so a repeat in VASP isn't wholly independent. "}, "run_times": ["melt and quench of 2 cells with the learned potential PET-MAD, 64 runs (167 atoms): 2,354 to 7,652 s each on 4 vCPUs (AMD EPYC, Intel Xeon).", "r²SCAN relaxation in our DFT code, 128 runs (167 atoms): 115 to 1,089 s each on 16 vCPUs (AMD EPYC, Intel Xeon).", "HSE06 single point in our DFT code, 4 runs (167 atoms): 449 to 905 s each on 16 vCPUs (AMD EPYC, Intel Xeon)."]}